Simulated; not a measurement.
{"formula": "IrTe7Br7", "space_group": "P-1", "property": "Bader charges", "method": {"name": "r²SCAN+rVV10, with Bader's analysis of the density", "program": "our DFT code", "known_error": "In our tests on over 100 crystals, our DFT code's and VASP's mean charges of an element differed by 0.01 e in the median, and by about 0.3 e at most, in perchlorates, where our DFT code's match a calculation with all the electrons."}, "notes": ["Sites are numbered by element in the order of the structure's list, and are given only where an element's atoms differ by 0.05 e or more.", "A Bader charge is not an oxidation state: in a salt it's usually smaller, and in an alloy it also counts how the atoms share the space.", "Our own script averages the atoms' charges, and gives any maximum of the density on a bond between two like atoms of a non-metal or metalloid to those atoms.", "The values leave out spin–orbit coupling.", "The remaining notes are on the crystal's structure and ground state.", "With spin–orbit coupling a gap in r²SCAN+rVV10 is usually too narrow, so it needn't be nearer the real one than the gap without."], "caution": "The crystal's structure or ground state is in some doubt; see the notes after the results.", "structure": {"cell": {"a": 9.555, "b": 10.178, "c": 11.763, "alpha": 94.17, "beta": 113.55, "gamma": 112.2}, "sites": [["Ir", "2i", 0.083, 0.1511, 0.1615], ["Te", "2i", 0.0693, 0.7567, 0.7247], ["Te", "2i", 0.0676, 0.3473, 0.0245], ["Te", "2i", 0.0768, 0.9451, 0.2933], ["Te", "2i", 0.2174, 0.0497, 0.0328], ["Te", "2i", 0.2336, 0.2924, 0.8903], ["Te", "2i", 0.251, 0.8412, 0.1909], ["Te", "2i", 0.3869, 0.3401, 0.3456], ["Br", "2i", 0.1134, 0.5356, 0.3208], ["Br", "2i", 0.1442, 0.2693, 0.512], ["Br", "2i", 0.2839, 0.0384, 0.7331], ["Br", "2i", 0.3059, 0.7364, 0.965], ["Br", "2i", 0.3968, 0.6877, 0.7147], ["Br", "2i", 0.4276, 0.5569, 0.2135], ["Br", "2i", 0.4465, 0.1474, 0.4842]], "relaxed_in": "r²SCAN+rVV10", "starting_structure": "a calculated one from the Materials Project"}, "values": {"mean_charges_e": {"Ir": -0.39, "Te": 0.49, "Br": -0.43}, "charges_of_unlike_sites_e": {"Te1": 0.97, "Te2": 0.43, "Te3": 0.4, "Te4": 0.34, "Te5": 0.13, "Te6": 0.24, "Te7": 0.92, "Br1": -0.48, "Br2": -0.42, "Br3": -0.48, "Br4": -0.49, "Br5": -0.33, "Br6": -0.43, "Br7": -0.41}, "mean_basin_volumes_Å3": {"Ir": 20.2, "Te": 28.6, "Br": 34.9}}, "ground_state": {"method": "r²SCAN+rVV10", "program": "our DFT code", "energy_above_hull_meV_per_atom": 4, "magnetic_order": "none"}, "notes_on_the_results": {"notes": ["The remaining notes are on the crystal's structure and ground state.", "The ground state's band edges weren't searched for again with spin–orbit coupling, so its gap with that may be too wide.", "In our tests on crystals of molecules, so narrow a gap in r²SCAN+rVV10 was typically 25 to 40% narrower than HSE06's."]}, "run_times": {"this_property": ["Our DFT code, r²SCAN+rVV10 single point with Bader charges (30 atoms, 48 k-points): 76 s on 16 vCPUs (Intel Xeon)."]}}